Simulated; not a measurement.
{"formula": "CsTbCdSe3", "space_group": "Cmcm", "property": "relaxed structure and ground state", "method": {"name": "revPBE+D3", "program": "our DFT code", "in_general": "The crystal is relaxed with density functional theory in our DFT code, a plane-wave PAW code, using revPBE+D3, with spin. That is revPBE, a GGA functional, with the D3(BJ) correction for dispersion forces. DFT starts from a learned potential's guess (PET-MAD or PET-OMat) where that lies near the starting structure, and from the starting structure too where the guess goes far. A few collinear magnetic orders are tried wherever a moment survives, and the relaxation keeps the starting symmetry unless such an order lowers it. All this is at 0 K, for perfectly ordered crystals, without zero-point energy, spin–orbit coupling or a Hubbard U.", "caveats": ["Holding 4f in the core can leave false steps in formation energy against La and Lu, which keep it in the valence. We haven't measured them in revPBE+D3. A frozen 4f shell overstates the lanthanides' contraction. In our r²SCAN tests against measured cells, insulators' volumes were typically 2% too large with Pr or Nd and 1 to 2% too small with Dy to Tm, against 0.5% too large with Y, La or Lu.", "Our PAW files hold the 4f electrons of Tb in the core, as those of a trivalent ion, so its 4f moments and levels are left out unless a method treats that shell by name."]}, "notes": ["Tb is calculated as trivalent, with its 4f electrons held in the core, so their moment and levels are left out. Its PAW file is pslibrary's, regenerated by Quantum ESPRESSO 7.5's atomic code with an added f projector that was set by agreement with VASP.", "Holding 4f in the core can leave false steps in formation energy against La and Lu, which keep it in the valence. We haven't measured them in revPBE+D3. A frozen 4f shell overstates the lanthanides' contraction. In our r²SCAN tests against measured cells, insulators' volumes were typically 2% too large with Pr or Nd and 1 to 2% too small with Dy to Tm, against 0.5% too large with Y, La or Lu."], "structure": {"cell": {"a": 4.222, "b": 15.927, "c": 11.034}, "sites": [["Cs", "4c", 0, 0.256, 0.25], ["Tb", "4a", 0, 0, 0], ["Cd", "4c", 0, 0.542, 0.25], ["Se", "4c", 0, 0.9383, 0.25], ["Se", "8f", 0, 0.3784, 0.5433]], "relaxed_in": "revPBE+D3", "starting_structure": "a measured one from the Crystallography Open Database", "before_relaxation": {"space_group": "Cmcm", "cell": {"a": 4.261, "b": 15.832, "c": 11.11}, "sites": [["Cs", "4c", 0, 0.2574, 0.25], ["Tb", "4a", 0, 0, 0], ["Cd", "4c", 0, 0.5416, 0.25], ["Se", "4c", 0, 0.9402, 0.25], ["Se", "8f", 0, 0.3793, 0.546]]}}, "values": {"volume_Å3_per_atom": 30.91, "density_g_per_cm3": 5.74, "formation_energy_eV_per_atom": -1.348, "band_gap_eV": 2.22, "least_direct_gap_eV": 2.22, "magnetic_order_without_4f_moments": "none"}, "measured": ["Measured at 153 K: a = 4.261 Å, b = 15.832 Å and c = 11.110 Å (Mitchell et al., Inorganic Chemistry, 2003; COD 4313793). The relaxed volume is 1.0% smaller. In the measured cell, the relaxed fractional coordinates put every atom within 0.04 Å of its measured place."], "notes_on_the_results": {"notes": ["Relaxed CsTbCdSe₃: space group Cmcm, 12 atoms in the primitive cell, 30.91 Å³ per atom, 5.74 g/cm³", "Neighbours: Cs has 8 Se (2 at 3.59, 4 at 3.77 and 2 at 3.78 Å). Tb has 6 Se (4 at 2.90 and 2 at 2.93 Å) [TbSe₆ octahedron, angles 86 to 94°]. Cd has 4 Se (2 at 2.61 and 2 at 2.68 Å) [CdSe₄ tetrahedron, angles 104 to 122°]. Se1 has 2 Cd at 2.68 Å, 2 Tb at 2.93 Å and 2 Cs at 3.59 Å. Se2 has 1 Cd at 2.61 Å, 2 Tb at 2.90 Å and 3 Cs (2 at 3.77 and 1 at 3.78 Å). The shortest Tb–Cd distance is 3.54 Å.", "Formation energy: −1.348 eV per atom, from bcc Cs (space group Im-3m), hcp Tb (space group P6_3/mmc), hcp Cd (space group P6_3/mmc) and trigonal Se (space group P3_121).", "Magnetism: no moments survive from a start with parallel spins. Tb's 4f moment is left out, since its 4f electrons are held in the core.", "Band gap (revPBE+D3): 2.22 eV, direct, at Γ."]}, "run_times": {"this_calculation": ["Our DFT code, revPBE+D3 single point, 2 runs (12 atoms): 14 s (120 k-points) and 21 s (24 k-points, spin-polarised) on 4 vCPUs (AMD EPYC).", "Our DFT code, revPBE+D3 relaxation (12 atoms, 24 k-points, 7 steps): 44 s on 4 vCPUs (AMD EPYC).", "Our DFT code, revPBE+D3 single point with band energies, 2 runs (12 atoms, 24 k-points): 12 s (bands at 4 k-points) and 25 s (bands at 49 k-points) on 4 vCPUs (AMD EPYC).", "s-dftd3, D3 dispersion energies at several volumes (12 atoms): 1 s on 4 vCPUs (AMD EPYC).", "Together these used 7.8 vCPU-minutes."]}}